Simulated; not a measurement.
{"formula": "La2Ir3Ge5", "space_group": "Ibam", "property": "surface energy and work function", "of": {"face": "(1 1 0)", "terminations": ["half a plane of La, with Ge at 0.65 Å beneath it as cut", "half a plane of La, with 2 Ge at 0.70 Å beneath it as cut"]}, "method": {"name": "r²SCAN on a slab", "program": "dft", "known_error": "In our r²SCAN tests, work functions were 0.2 eV too low on average and up to 0.7 (37 faces of 16 crystals), and five elements' mean surface energies within 21% of measurement; compounds' are untested."}, "notes": ["The surface stress is rough: in our test on one face of a metal, it went from 0.8 to 1.9 N/m with the mesh and the thickness.", "The cut leaves half of one plane on each side, and a face that ends in a whole plane can have very different values.", "The cut breaks 16.5 La–Ge (3.05 to 3.37 Å), 13.4 La–Ir (3.20 to 3.54 Å), 10.3 Ir–Ge (2.44 to 2.75 Å) and 4.1 Ge–Ge (2.69 Å) bonds per nm², for the two new faces together.", "The slab's two sides differ, so its energy and stress are their means, and any pair of numbers is in the order of the terminations.", "The slab is bare and stoichiometric. A learned potential (PET-OMat) chose its cut and starting positions, from which r²SCAN relaxed it, with its middle held. A reconstruction may have been missed, and no other thickness was tried.", "The values leave out spin–orbit coupling."], "structure": {"cell": {"a": 10.264, "b": 12.06, "c": 6.123}, "sites": [["La", "8j", 0.2306, 0.3685, 0], ["Ir", "4a", 0, 0, 0.25], ["Ir", "8j", 0.111, 0.6403, 0], ["Ge", "4b", 0.5, 0, 0.25], ["Ge", "8g", 0, 0.2278, 0.25], ["Ge", "8j", 0.1561, 0.1019, 0]], "relaxed_in": "r²SCAN", "starting_structure": "a calculated one from the Materials Project", "slab": {"atoms": 80, "thickness_A": 15.6, "surface_cell": {"a": 8.49, "b": 12.13, "gamma": 70.4}}}, "values": {"mean_surface_energy_J_per_m2": 1.39, "work_function_eV": [3.51, 3.87], "mean_tensile_surface_stress_averaged_over_directions_N_per_m": 0.7, "outer_atoms_move_out_from_slab_middle_A": [{"La": -0.26}, {"La": -0.23}]}, "ground_state": {"method": "r²SCAN", "program": "dft", "energy_above_hull_meV_per_atom": 0, "magnetic_order": "none"}, "notes_on_the_results": {"notes": ["Another cut of this face gives 1.35 J/m², as the mean of its two sides."]}, "run_times": {"this_property": ["The learned potential PET-OMat, first guess at the structure, which DFT may not use (20 atoms): 12 s on 4 vCPUs (AMD EPYC).", "The learned potential PET-OMat, screening and relaxations of candidate slabs, 3 runs (at most 112 atoms): from 92 s (1 face) to 4.0 min (13 faces) on 16 vCPUs, summing to 7.2 min.", "r²SCAN relaxation in a fixed cell (40 atoms, 24 k-points, cell with vacuum, 5 steps): 5 s on one H100 GPU.", "r²SCAN relaxation in a fixed cell, 3 runs (cell with vacuum): from 70 s (40 atoms, 36 k-points, 7 steps) to 6.0 min (100 atoms, 12 k-points, 8 steps) on 16 vCPUs, summing to 13 min.", "r²SCAN single point, 8 runs: from 55 s (40 atoms, 54 k-points, cell with vacuum) to 11 min (80 atoms, 35 k-points, cell with vacuum) on 16 vCPUs, summing to 31 min.", "Together these used 14 vCPU-hours and 5 s of an H100.", "These runs were for 4 cuts of its faces together."]}}